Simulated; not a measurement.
{"formula": "BaIn2Te4", "space_group": "Cccm", "property": "Raman spectrum", "method": {"name": "harmonic modes at Γ, from force constants by displacements in r²SCAN+rVV10, and Born charges and Raman tensors by perturbation theory in r²SCAN, with Placzek's formula for a powder's areas at 532 nm and 300 K, off resonance", "program": "The DFT code, with our own scripts for the modes, their symmetries and their areas", "known_error": "In our tests on 40 insulators, half of 110 measured Raman lines were met within 1.4%, and nine in ten within 7%; the line of largest area was the one that is measured strongest in 8 of 10 crystals (whose spectra we took from memory), and no efficiency was set against a measured one."}, "notes": ["Strongest means of largest area. Widths aren't calculated, and a narrow line may stand taller.", "Only a few kinds of bond are examined in naming a mode's motion, so it may also stretch others.", "The values leave out spin–orbit coupling.", "The remaining notes are on the crystal's structure and ground state.", "The gap in r²SCAN+rVV10 is typically 20 to 30% too narrow, by our tests.", "With spin–orbit coupling a gap in r²SCAN+rVV10 is usually too narrow, so it needn't be nearer the real one than the gap without."], "caution": "Some of these results are doubtful; see the notes after them.", "values": {"lines_allowed_by_symmetry": 21, "strongest_line_cm-1": 131, "strongest_line_percent_of_area": 53, "strongest_line_efficiency_1e-9_per_cm_per_sr": 13000, "total_efficiency_1e-9_per_cm_per_sr": 26000, "lines": [{"frequency_cm-1": 31, "symmetry": "B3g", "area_percent_of_strongest": null, "kinetic_energy_and_motion": "Ba 53%, Te 45%"}, {"frequency_cm-1": 39, "symmetry": "B2g", "area_percent_of_strongest": null, "kinetic_energy_and_motion": "Te 63%, Ba 23%"}, {"frequency_cm-1": 40, "symmetry": "B3g", "area_percent_of_strongest": null, "kinetic_energy_and_motion": "Te 54%, In 37%"}, {"frequency_cm-1": 49, "symmetry": "B1g", "area_percent_of_strongest": null, "kinetic_energy_and_motion": "In 49%, Te 46%"}, {"frequency_cm-1": 49, "symmetry": "B2g", "area_percent_of_strongest": null, "kinetic_energy_and_motion": "Te 41%, In 31%, Ba 28%"}, {"frequency_cm-1": 55, "symmetry": "Ag", "area_percent_of_strongest": "<1", "kinetic_energy_and_motion": "In 54%, Te 46%"}, {"frequency_cm-1": 72, "symmetry": "B2g", "area_percent_of_strongest": 2, "kinetic_energy_and_motion": "Te 95%"}, {"frequency_cm-1": 80, "symmetry": "B3g", "area_percent_of_strongest": "<1", "kinetic_energy_and_motion": "Te 95%"}, {"frequency_cm-1": 86, "symmetry": "B3g", "area_percent_of_strongest": "<1", "kinetic_energy_and_motion": "Te 58%, Ba 36%"}, {"frequency_cm-1": 87, "symmetry": "B1g", "area_percent_of_strongest": "<1", "kinetic_energy_and_motion": "Ba 38%, Te 37%, In 24%"}, {"frequency_cm-1": 91, "symmetry": "Ag", "area_percent_of_strongest": 6, "kinetic_energy_and_motion": "Te 62%, In 38%"}, {"frequency_cm-1": 96, "symmetry": "B1g", "area_percent_of_strongest": "<1", "kinetic_energy_and_motion": "Ba 51%, Te 32%, In 17%"}, {"frequency_cm-1": 101, "symmetry": "B2g", "area_percent_of_strongest": "<1", "kinetic_energy_and_motion": "Te 48%, Ba 45%"}, {"frequency_cm-1": 131, "symmetry": "Ag", "area_percent_of_strongest": 100, "kinetic_energy_and_motion": "Te 91%; stretches In–Te"}, {"frequency_cm-1": 132, "symmetry": "B1g", "area_percent_of_strongest": "<1", "kinetic_energy_and_motion": "Te 88%; stretches In–Te"}, {"frequency_cm-1": 140, "symmetry": "B3g", "area_percent_of_strongest": "<1", "kinetic_energy_and_motion": "In 52%, Te 48%; stretches In–Te"}, {"frequency_cm-1": 143, "symmetry": "Ag", "area_percent_of_strongest": 27, "kinetic_energy_and_motion": "Te 63%, In 37%; stretches In–Te"}, {"frequency_cm-1": 143, "symmetry": "B2g", "area_percent_of_strongest": 20, "kinetic_energy_and_motion": "Te 53%, In 46%; stretches In–Te"}, {"frequency_cm-1": 146, "symmetry": "B1g", "area_percent_of_strongest": 20, "kinetic_energy_and_motion": "Te 62%, In 32%; stretches In–Te"}, {"frequency_cm-1": 195, "symmetry": "Ag", "area_percent_of_strongest": 8, "kinetic_energy_and_motion": "In 61%, Te 39%; stretches In–Te"}, {"frequency_cm-1": 196, "symmetry": "B1g", "area_percent_of_strongest": 3, "kinetic_energy_and_motion": "In 66%, Te 34%; stretches In–Te"}], "optical_modes_by_where_symmetry_allows_them": {"Raman": "5Ag + 6B1g + 5B2g + 5B3g", "infrared": "3B1u + 6B2u + 6B3u", "neither Raman nor infrared": "3Au"}, "mean_electronic_permittivity": 7.47}, "structure": {"cell": {"a": 7.177, "b": 12.089, "c": 12.185}, "sites": [["Ba", "4a", 0, 0, 0.25], ["In", "8l", 0.0017, 0.2611, 0], ["Te", "8k", 0.25, 0.25, 0.1787], ["Te", "8l", 0.2343, 0.9284, 0]], "relaxed_in": "r²SCAN+rVV10", "starting_structure": "a calculated one from the Materials Project"}, "ground_state": {"method": "r²SCAN+rVV10", "program": "dft", "energy_above_hull_meV_per_atom": 0, "magnetic_order": "none"}, "notes_on_the_results": {"notes": ["Its lines under 50 cm⁻¹ aren't counted among the strongest, in the shares or in the efficiencies. They lie close to the laser's own line, and their areas go nearly as the inverse square of an unsure frequency. As calculated, and in percent of the strongest line above 50 cm⁻¹, those areas are under 1 at 31, 11 at 39, under 1 at 40, 46 at 49 and 34 at 49 cm⁻¹.", "In the vibration at 131 cm⁻¹, with the largest move of an atom taken as 0.1 Å, the first-order changes of length include +0.03 to +0.13 Å for In–Te (2.79 to 2.85 Å long, and changing most at 2.85) and −0.02 to −0.01 Å for Ba–Te (3.59 to 3.62 Å long, and changing most at 3.62).", "For the three strongest lines above 50 cm⁻¹, the sites with at least 15% of the kinetic energy are: Te2 (51%) and Te1 (40%) in the Ag line at 131 cm⁻¹; Te2 (52%) and In (37%) in the Ag line at 143 cm⁻¹; Te2 (53%) and In (32%) in the B1g line at 146 cm⁻¹. An element's sites are numbered in the structure's order.", "With a least direct gap of only 1.40 eV in r²SCAN+rVV10, the Raman strengths are rough, and in our test a gap of 1.2 eV gave ZnO the wrong strongest line. They grow fast as a gap narrows, so any error in the gap shows in them, and a laser of 2.33 eV that is near the real gap, or above it, gives other strengths, by resonance.", "A separate calculation of its harmonic spectrum, by frozen waves, found no imaginary mode at its own wavevectors."]}, "run_times": {"this_property": ["r²SCAN+rVV10 finite-difference Γ-point phonons with their ground state (14 atoms, 48 k-points): 2.4 min on 16 vCPUs (AMD EPYC).", "r²SCAN DFPT permittivity and Born charges with their ground state (14 atoms, 48 k-points, further k-points of its own for the field's response): 86 s on 16 vCPUs (AMD EPYC).", "r²SCAN DFPT Raman tensors and χ⁽²⁾ with their ground state (14 atoms, 32 k-points, 144-point k-mesh for the density and further k-points of its own for the field's response): 6.9 min on 16 vCPUs (AMD EPYC).", "Together these used 2.9 vCPU-hours."]}}